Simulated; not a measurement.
{"formula": "SrCuW2O8", "space_group": "P-1", "property": "refractive index and optical absorption", "method": {"name": "r²SCAN by independent particles, moved to HSE06's gap, without excitons, local fields, phonons or spin–orbit coupling", "program": "dft", "known_error": "We have no test on magnets, and in our tests on 54 other crystals with direct gaps over 1.2 eV, it missed the refractive index measured below the gap by 3% on average."}, "notes": ["The onsets share the error of HSE06's gap. In our tests on nine magnetic oxides of copper, HSE06's gap was always wider than the measured one, by 1.4 eV on average.", "The remaining notes are on the crystal's structure and ground state.", "r²SCAN can choose the wrong magnetic order, or give one to a crystal that really has none."], "caution": "Some of these results are doubtful; see the notes after them.", "structure": {"cell": {"a": 4.85, "b": 5.907, "c": 6.54, "alpha": 71.22, "beta": 90.33, "gamma": 68.26}, "sites": [["Sr", "1a", 0, 0, 0], ["Cu", "1f", 0.5, 0, 0.5], ["W", "2i", 0.2492, 0.5256, 0.659], ["O", "2i", 0.1608, 0.2993, 0.4858], ["O", "2i", 0.2098, 0.3328, 0.9143], ["O", "2i", 0.2953, 0.7922, 0.7129], ["O", "2i", 0.3565, 0.6963, 0.3363]], "relaxed_in": "r²SCAN", "starting_structure": "a calculated one from the Alexandria database"}, "values": {"refractive_index_at_long_wavelengths": 2.0, "electronic_permittivity": 4.01, "refractive_index_at_589_nm": 2.05, "refractive_index_at_589_nm_by_polarisation": {"at 18° from c": 1.92, "at 18° from a": 2.08, "perpendicular to the ac plane": 2.15}, "birefringence_at_long_wavelengths": 0.195, "birefringence_at_589_nm": 0.226, "abbe_number": 26, "onset_of_direct_absorption_at_1_per_μm_eV": 3.77, "onset_above_band_gap_eV": 0.12, "onset_of_direct_absorption_at_10_per_μm_eV": 3.77, "direct_absorption_at_589_nm_per_μm": 0, "efficiency_of_an_ideal_solar_cell_0.5_μm_thick_by_direct_absorption_percent": 0.3}, "ground_state": {"method": "r²SCAN", "program": "dft", "energy_above_hull_meV_per_atom": 49, "magnetic_order": "antiferromagnetic"}, "notes_on_the_results": {"notes": ["Every transition is moved up by 2.08 eV, which makes the least direct gap 3.77 eV, as in HSE06. The band gap in HSE06 is 3.65 eV, and without phonons nothing is absorbed between the two.", "The transition across r²SCAN's least direct gap is weak: its Kane energy 2|p|²/m is 0.32 eV, as a mean over polarisations. No transition at that point up to 3.0 eV higher has a mean Kane energy of 1 eV. But absorption is strong just above that gap, so the transition across the least direct gap doesn't describe the edge.", "Some polarisation reaches 1 per μm at 3.77 eV, and at 4.40 eV all of them do, a spread of 0.64 eV. The first polarisation lies at 43° from a and the last at 43° from c, 62° apart. In between, the strongest absorption falls back to 0.10 per μm, at 4.21 eV.", "Up to 11 eV, the mean ε₂, smoothed by 0.1 eV, has peaks of 1.9 at 3.9 eV, 1.4 at 5.3 eV and 5.3 at 7.7 eV.", "The shift exceeds the gap that it corrects, so the strength of the absorption near the edge is uncertain. Where that absorption is strong, the index is uncertain too, even at long wavelengths. In a magnet one shift for all transitions is crude, and those within an ion's own shell, which colour many such crystals, are missing. If p, d or f levels of W form a band edge, spin–orbit coupling mixes them, which can brighten a weak or forbidden transition, though not one that parity forbids, and can shrink the spread between polarisations.", "The remaining notes are on the crystal's structure and ground state.", "Without a U, the gap in r²SCAN of a compound with moments on an open d shell can be several times too narrow."]}, "run_times": {"this_property": ["HSE06 single point with band energies (24 atoms, 24 k-points, bands at 6 k-points, spin-polarised): 62 s on 16 vCPUs (AMD EPYC).", "r²SCAN single point with independent-particle optics (24 atoms, 120 k-points, 60-point k-mesh for the optics, 206 bands, k·p interpolation between the k-points, spin-polarised): 91 s on 16 vCPUs (AMD EPYC).", "r²SCAN single point with independent-particle optics (24 atoms, 120 k-points, 1 k-point for the optics, 64 empty bands, spin-polarised): 94 s on 16 vCPUs (AMD EPYC).", "Together these used 66 vCPU-minutes."]}}